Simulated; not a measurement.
{"formula": "In2AlF9", "space_group": "P321", "property": "infrared spectrum", "method": {"name": "r²SCAN, from the harmonic vibrations at Γ and the Born charges", "program": "dft", "known_error": "In our tests of r²SCAN on 200 measured infrared and Raman lines of 41 crystals, half of the frequencies were within 1.6% and nine in ten within 7%, soft ones worst, but no intensity was compared with a measurement."}, "notes": ["By symmetry, the optical modes are 5A1, seen in Raman spectra alone; 6A2, seen in infrared spectra alone; and 11E, seen in both Raman and infrared spectra.", "Only a few kinds of bond are examined in naming a mode's motion, so it may also stretch others.", "The lines are at their harmonic, transverse frequencies. Stability away from Γ wasn't calculated. Intensities are areas, averaged over directions and for a mole of the formula as it's written. A relative one has the largest as 100, and is null where symmetry forbids the line. Brackets give the direction of the field that is absorbed. Only the main shares of the kinetic energy are given.", "The remaining notes are on the crystal's structure and ground state.", "The gap of a halide in r²SCAN is typically 25 to 35% too narrow, by our tests."], "values": {"infrared_active_lines": 17, "strongest_line_cm-1": 598, "its_intensity_km_per_mol": 1616, "total_intensity_km_per_mol": 3630, "highest_polar_longitudinal_frequency_cm-1": 721, "lines": [{"frequency_cm-1": 33, "symmetry": "A2 (∥ c)", "relative_intensity": 0, "raman_active": false, "kinetic_energy": "F 100%", "motion": "turns AlF₆ groups"}, {"frequency_cm-1": 49, "symmetry": "E (⊥ c)", "relative_intensity": 0, "raman_active": true, "kinetic_energy": "F 98%", "motion": "turns AlF₆ groups"}, {"frequency_cm-1": 65, "symmetry": "A1", "relative_intensity": null, "raman_active": true, "kinetic_energy": "F 97%"}, {"frequency_cm-1": 68, "symmetry": "E (⊥ c)", "relative_intensity": 2, "raman_active": true, "kinetic_energy": "F 98%"}, {"frequency_cm-1": 162, "symmetry": "E (⊥ c)", "relative_intensity": 0, "raman_active": true, "kinetic_energy": "F 92%"}, {"frequency_cm-1": 176, "symmetry": "A1", "relative_intensity": null, "raman_active": true, "kinetic_energy": "F 100%", "motion": "bends AlF₆ groups"}, {"frequency_cm-1": 186, "symmetry": "E (⊥ c)", "relative_intensity": 27, "raman_active": true, "kinetic_energy": "F 62%, In 38%"}, {"frequency_cm-1": 188, "symmetry": "A2 (∥ c)", "relative_intensity": 18, "raman_active": false, "kinetic_energy": "F 67%, In 33%"}, {"frequency_cm-1": 201, "symmetry": "E (⊥ c)", "relative_intensity": 1, "raman_active": true, "kinetic_energy": "F 69%, In 30%"}, {"frequency_cm-1": 217, "symmetry": "A2 (∥ c)", "relative_intensity": 0, "raman_active": false, "kinetic_energy": "F 94%"}, {"frequency_cm-1": 230, "symmetry": "E (⊥ c)", "relative_intensity": 4, "raman_active": true, "kinetic_energy": "In 50%, F 50%"}, {"frequency_cm-1": 238, "symmetry": "A1", "relative_intensity": null, "raman_active": true, "kinetic_energy": "In 86%"}, {"frequency_cm-1": 283, "symmetry": "E (⊥ c)", "relative_intensity": 0, "raman_active": true, "kinetic_energy": "F 99%", "motion": "bends AlF₆ groups"}, {"frequency_cm-1": 294, "symmetry": "A1", "relative_intensity": null, "raman_active": true, "kinetic_energy": "F 92%", "motion": "bends AlF₆ groups"}, {"frequency_cm-1": 413, "symmetry": "E (⊥ c)", "relative_intensity": 10, "raman_active": true, "kinetic_energy": "Al 55%, F 40%", "motion": "bends AlF₆ groups"}, {"frequency_cm-1": 425, "symmetry": "A2 (∥ c)", "relative_intensity": 4, "raman_active": false, "kinetic_energy": "Al 58%, F 36%", "motion": "bends AlF₆ groups"}, {"frequency_cm-1": 480, "symmetry": "E (⊥ c)", "relative_intensity": 1, "raman_active": true, "kinetic_energy": "F 95%", "motion": "stretches Al–F antisymmetrically"}, {"frequency_cm-1": 508, "symmetry": "E (⊥ c)", "relative_intensity": 2, "raman_active": true, "kinetic_energy": "F 84%", "motion": "stretches In–F"}, {"frequency_cm-1": 590, "symmetry": "A2 (∥ c)", "relative_intensity": 49, "raman_active": false, "kinetic_energy": "F 83%", "motion": "stretches In–F"}, {"frequency_cm-1": 598, "symmetry": "E (⊥ c)", "relative_intensity": 100, "raman_active": true, "kinetic_energy": "F 73%, Al 25%", "motion": "stretches Al–F antisymmetrically"}, {"frequency_cm-1": 673, "symmetry": "A1", "relative_intensity": null, "raman_active": true, "kinetic_energy": "F 97%", "motion": "stretches Al–F symmetrically"}, {"frequency_cm-1": 687, "symmetry": "A2 (∥ c)", "relative_intensity": 6, "raman_active": false, "kinetic_energy": "F 80%, Al 18%", "motion": "stretches In–F"}]}, "structure": {"cell": {"a": 5.542, "c": 6.933}, "sites": [["In", "2d", "1/3", "2/3", 0.3164], ["Al", "1a", 0, 0, 0], ["F", "3f", 0.5434, 0, 0.5], ["F", "6g", 0.1501, 0.3089, 0.1491]], "relaxed_in": "r²SCAN", "starting_structure": "a calculated one, made by putting other elements into a structure from the Materials Project or the Crystallography Open Database and relaxing it with the learned potential PET-OMat"}, "ground_state": {"method": "r²SCAN", "program": "dft", "energy_above_hull_meV_per_atom": 27, "magnetic_order": "none"}, "notes_on_the_results": {"notes": ["The Born charges, as means over directions and each element's atoms, are 3.20 for In, 3.21 for Al and −1.07 for F. A line's dipole needn't follow from the mean Born charges, since their principal values run from −1.88 to −0.65 for F."]}, "run_times": {"this_property": ["r²SCAN DFPT Γ-point phonons, permittivity and Born charges with their ground state (12 atoms, 4×4×4 k-mesh, further k-points of its own for the field's response): 24 s on 16 vCPUs (AMD EPYC)."]}}